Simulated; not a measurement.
{"formula": "RbSn3As3", "space_group": "Pnma", "property": "refractive index and optical absorption", "method": {"name": "r²SCAN+rVV10 by independent particles, moved to HSE06's gap, without excitons, local fields, phonons or spin–orbit coupling", "program": "dft", "known_error": "In our tests on 54 crystals with direct gaps over 1.2 eV, it missed the refractive index measured below the gap by 3% on average, while Abbe numbers were about a quarter too high, and absorption near the edge was often only half the measured."}, "notes": ["Coordinates of k are in the reciprocal axes of the conventional cell."], "caution": "Some of these results are doubtful; see the notes after them.", "values": {"refractive_index_at_long_wavelengths": 3.51, "electronic_permittivity": 12.3, "refractive_index_at_589_nm": 4.47, "refractive_index_at_589_nm_by_polarisation": {"along a": 3.9, "along b": 5.17, "along c": 4.24}, "birefringence_at_long_wavelengths": 0.168, "birefringence_at_589_nm": 1.278, "abbe_number": null, "onset_of_direct_absorption_at_1_per_μm_eV": 1.27, "onset_above_band_gap_eV": 0.28, "onset_of_direct_absorption_at_10_per_μm_eV": 1.91, "direct_absorption_at_589_nm_per_μm": 17, "efficiency_of_an_ideal_solar_cell_0.5_μm_thick_by_direct_absorption_percent": 24.1}, "structure": {"cell": {"a": 10.403, "b": 4.109, "c": 19.617}, "sites": [["Rb", "4c", 0.2132, 0.25, 0.0407], ["Sn", "4c", 0.0197, 0.25, 0.6237], ["Sn", "4c", 0.3214, 0.25, 0.3485], ["Sn", "4c", 0.397, 0.25, 0.7411], ["As", "4c", 0.0254, 0.25, 0.877], ["As", "4c", 0.1222, 0.25, 0.4283], ["As", "4c", 0.2641, 0.25, 0.2184]], "relaxed_in": "r²SCAN+rVV10", "starting_structure": "a calculated one from the Materials Project"}, "ground_state": {"method": "r²SCAN+rVV10", "program": "dft", "energy_above_hull_meV_per_atom": 0, "magnetic_order": "none"}, "notes_on_the_results": {"notes": ["Every transition is moved up by 0.23 eV, which makes the least direct gap 1.18 eV, as in HSE06. The band gap in HSE06 is 0.99 eV, and without phonons nothing is absorbed between the two.", "The transition across r²SCAN+rVV10's least direct gap, at a point near k = (0.38, 0, 0.01), is forbidden or nearly so: its Kane energy 2|p|²/m is under 0.01 eV. The first transition at that point whose mean Kane energy is 1 eV or more lies 0.24 eV higher.", "Some polarisation reaches 1 per μm at 1.23 eV, and at 1.43 eV all of them do, a spread of 0.20 eV. By axis, it is first reached at 1.23 eV along a, 1.43 eV along b and 1.27 eV along c.", "Up to 8 eV, the mean ε₂, smoothed by 0.1 eV, has a peak of 17 at 4.1 eV.", "Light of 589 nm lies above the direct gap, so the index there is the real part of a complex one, which we haven't tested and which can change fast with the wavelength. The mean index rises by 0.0190 from 656 to 486 nm, for an Abbe number of 182.3, which doesn't count, since the crystal absorbs at or near those wavelengths.", "Sunlight (AM1.5G) offers 48.8 mA/cm² above the band gap of 0.99 eV, of which a film 500 nm thick on a mirror, with no reflection at its front, absorbs 37.8 by direct transitions. With only the radiative loss of a perfect absorber with that gap, a film's efficiency would be 24.1%.", "The onsets share the error of HSE06's gap. In our tests on 27 semiconductors to which it gave under 1 eV, HSE06 missed the measured gap by 0.2 eV on average.", "The remaining notes are on the crystal's structure and ground state.", "At its size, the gap in r²SCAN+rVV10 is typically 20 to 40% too narrow, by our tests, and can be under half the real one."]}, "run_times": {"this_property": ["HSE06 single point with band energies (28 atoms, 10 k-points, bands at 9 k-points): 73 s on 32 vCPUs (AMD EPYC).", "r²SCAN+rVV10 single point with independent-particle optics (28 atoms, 42 k-points, 339 bands, k·p interpolation between the k-points): 54 s on 16 vCPUs (AMD EPYC).", "r²SCAN+rVV10 single point with independent-particle optics (28 atoms, 42 k-points, 1 k-point for the optics, 44 empty bands): 29 s on 16 vCPUs (AMD EPYC).", "Together these used 61 vCPU-minutes."]}}